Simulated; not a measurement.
{"formula": "LiRh(CO3)2", "space_group": "R-3", "property": "Bader charges", "method": {"name": "r²SCAN, with Bader's analysis of the density", "program": "our DFT code", "known_error": "In our tests on over 100 crystals, our DFT code's and VASP's mean charges of an element differed by 0.01 e in the median, and by about 0.3 e at most, in perchlorates, where our DFT code's match a calculation with all the electrons."}, "notes": ["A Bader charge is not an oxidation state: in a salt it's usually smaller, and in an alloy it also counts how the atoms share the space.", "Our own script averages the atoms' charges, and gives any maximum of the density on a bond between two like atoms of a non-metal or metalloid to those atoms.", "The remaining notes are on the crystal's structure and ground state.", "In our tests on compounds of Rh, Ir, Pd, Pt or Au with oxygen or a halogen, the gap in r²SCAN was typically 30 to 50% narrower than HSE06's, which may itself be too wide."], "values": {"mean_charges_e": {"Li": 0.92, "Rh": 1.49, "C": 2.37, "O": -1.19}, "mean_basin_volumes_Å3": {"Li": 3.1, "Rh": 11.7, "C": 2.8, "O": 11.8}}, "structure": {"cell": {"a": 4.615, "c": 14.831}, "sites": [["Li", "3a", 0, 0, 0], ["Rh", "3b", 0, 0, 0.5], ["C", "6c", 0, 0, 0.2447], ["O", "18f", 0.0023, 0.2794, 0.2459]], "relaxed_in": "r²SCAN", "starting_structure": "a calculated one, made by putting other elements into a structure from the Materials Project or the Crystallography Open Database and relaxing it with the learned potential PET-OMat"}, "ground_state": {"method": "r²SCAN", "program": "our DFT code", "energy_above_hull_meV_per_atom": 0, "magnetic_order": "none"}, "run_times": {"this_property": ["Our DFT code, r²SCAN single point with Bader charges (10 atoms, 448 k-points): 18 s on 4 vCPUs (Intel Xeon)."]}}